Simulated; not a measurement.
{"material": "amorphous SiO₂/largely crystalline HfO₂ with an oxide layer of Nb, at 3.6×10¹⁴ cations/cm²", "family": "thinner and thicker dipole layers between amorphous silica and largely crystalline hafnia", "design": {"dopant": "Nb", "codopant": null, "share": 50, "cations": 4}, "added_cations_1e14_per_cm2": {"Nb": 3.63}, "method": "Learned potentials made this structure. NEP89 quenched the two films, and PET-MAD relaxed them, and then, with every mass set to 25 u, melted the middle of the stack at 5000 K, held it at 3200 K for 4.5 ps, cooled it to 1400 K in 9 ps and then to 100 K, and relaxed it. r²SCAN at 500 eV (PAW, Γ point, dipole correction) then relaxed it for up to 12 steps, towards 0.12 eV/Å. Atoms tagged 0 stayed where the potentials put them, and those tagged 2 moved as one body. The undoped stacks' and crystalline oxides' values were calculated beforehand in the DFT code, with the same PAW files. A threshold shift is the vacuum step of a blank, which is the same stack with a layer of HfO₂, less this stack's. The blank's layer has as many cations as this one. What HSE06 adds to the blank is taken from a blank with eight. No cell was tested for whether bonds still join the silica to the hafnia.", "check_against_measurements": "At this dose the method failed its check. With La, Al and Y, mean shifts from the blank were 0.165 V off, where predicting no shift gives 0.166, though the three came out in the measured order. From the stack with no layer, which wasn't the check's zero, they were 0.05 V off. The measured values were interpolated or scaled from other doses, and the other elements and quantities are unchecked at this one. No measured shift was compared for Nb.", "limits": "There is no silicon channel, gate metal or fixed charge, and the layer was put at the interface by hand. The potentials have no explicit long-range electrostatics. PET-MAD's energies favour large dipoles more than r²SCAN's do, so it probably exaggerates differences between layers. The slab's free faces can set its gap. The melt's height is fixed by an assumed volume for each oxide, which the added thickness mostly repeats.", "note": "This is one small glass. Its step scatters from glass to glass by 0.6 to 1.2 V, depending on the layer, so only the mean of many is a prediction. A state's shares are as the DFT code divides it among the atoms, and another division would give other shares.", "zero_of_the_shifts": "The blank only adds HfO₂ to HfO₂, which should shift nothing, yet its vacuum step lies 0.21 ± 0.05 V from that of the stack with no layer, for an unknown cause. So the zero of these shifts is unsure by about that much, and those from the blank were mostly more negative than the measured ones.", "threshold_shift_of_all_cells_V": {"mean": -0.245, "standard_error": 0.067, "cells": 128, "mean_from_the_stack_with_no_layer": -0.032}, "r2SCAN": {"vacuum_step_hafnia_less_silica_eV": -1.168, "slab_gap_eV": 3.305, "highest_filled_state_shares": {"O": 0.95, "Si": 0.0, "Hf": 0.04, "Nb": 0.0}, "lowest_empty_state_shares": {"O": 0.32, "Si": 0.01, "Hf": 0.04, "Nb": 0.64}, "threshold_shift_V": -0.082, "largest_force_left_eV_per_angstrom": 0.055, "dopants": {"Nb": {"effective_coordination_number": 4.35, "oxygen_bond_angstrom": 1.908, "share_of_its_oxygens_on_Si": 0.41, "share_of_its_oxygens_on_Hf": 0.47}}, "Si_O_Si_bridges": 42, "oxygens_on_one_Si": 12, "O_O_bonds": 0}, "structure_from_the_learned_potentials": {"cell_angstrom": [10.5, 10.5, 28.0], "elements": "O O Si O O O O O O Si Si Si Si O O Si O Si O O O Si Si O O Si O O Si O O O O Si O Si Si O O Si O O O O O O O O Si O O O Si O O O O Si Si Si Si O Si Si O O O O O Si O O Hf O O Hf O Hf Hf O O O Hf Hf O O Hf O Hf O Hf O O O Hf O Hf O O O O O Hf O O O O O O O O O O O O O O O O Hf O O Hf Hf O O O Hf O O Hf Hf O O O Hf O O Hf Hf O Hf Hf Hf O Nb O Nb O O O O Nb Nb O O O O", "tags": "11001001010010001110111011101010100111100110100101100101011000010011101021212121212121112222221211111221222211121111211111121122221122221221212211111111111111", "positions_angstrom": [[1.238, 2.419, 10.366], [4.467, 8.583, 9.95], [0.344, 5.976, 6.228], [9.718, 9.804, 5.417], [4.962, 2.145, 10.42], [4.152, 6.838, 7.915], [7.251, 0.693, 5.301], [9.57, 4.262, 15.085], [0.529, 8.757, 7.536], [4.458, 1.688, 11.918], [0.458, 9.596, 8.908], [3.5, 6.407, 6.488], [1.433, 9.126, 11.815], [6.832, 5.11, 6.778], [0.654, 3.058, 7.96], [5.507, 4.121, 6.647], [7.056, 10.116, 9.79], [8.24, 9.307, 10.582], [5.333, 8.073, 12.458], [6.113, 8.684, 7.921], [3.288, 4.061, 9.964], [4.184, 2.918, 9.206], [7.982, 6.068, 10.645], [4.323, 5.068, 6.031], [7.105, 0.198, 15.005], [2.205, 3.524, 11.054], [2.863, 8.416, 12.054], [5.189, 3.599, 8.155], [1.431, 1.972, 8.828], [5.562, 2.706, 5.775], [8.032, 7.698, 10.773], [8.28, 10.356, 7.504], [1.361, 4.797, 11.543], [6.818, 10.139, 8.188], [4.544, 0.043, 5.385], [10.314, 4.762, 12.058], [9.993, 7.386, 13.683], [4.381, 0.056, 11.816], [9.54, 9.402, 9.66], [5.759, 1.071, 5.938], [3.595, 9.379, 7.535], [1.441, 9.241, 10.165], [7.672, 5.699, 9.091], [9.48, 6.137, 7.158], [8.427, 7.971, 13.752], [8.721, 3.647, 7.508], [3.735, 7.748, 5.526], [3.044, 1.937, 8.509], [0.486, 8.895, 5.901], [9.989, 5.896, 13.123], [6.931, 5.689, 11.864], [1.92, 6.02, 6.706], [4.563, 8.34, 8.339], [8.455, 0.428, 17.151], [1.916, 9.595, 5.457], [10.186, 3.326, 12.825], [0.292, 7.362, 5.332], [4.291, 8.948, 11.529], [8.218, 3.891, 15.845], [8.717, 0.44, 6.033], [3.476, 9.358, 5.907], [0.119, 4.393, 5.75], [10.071, 3.192, 6.744], [0.244, 3.317, 14.389], [9.642, 1.796, 6.031], [0.574, 0.648, 8.532], [3.03, 2.625, 12.167], [1.764, 3.862, 14.392], [0.262, 8.233, 12.498], [8.234, 5.179, 7.645], [5.112, 2.207, 13.278], [5.866, 0.78, 7.534], [6.688, 5.927, 21.172], [7.005, 2.917, 15.4], [4.94, 7.041, 20.881], [6.563, 6.944, 17.165], [6.687, 4.554, 22.644], [4.929, 4.261, 18.467], [1.441, 3.264, 22.272], [6.641, 8.326, 18.767], [3.19, 4.555, 22.643], [6.405, 6.714, 14.971], [8.44, 8.514, 22.268], [3.726, 3.298, 14.376], [1.442, 9.769, 20.686], [3.27, 8.408, 18.977], [8.463, 4.297, 18.649], [3.289, 3.123, 18.746], [3.188, 5.927, 21.17], [3.189, 9.804, 22.644], [10.189, 0.681, 21.168], [10.189, 4.557, 22.645], [3.19, 2.114, 22.699], [6.69, 7.364, 22.697], [1.502, 9.558, 18.584], [1.441, 4.518, 20.688], [10.404, 7.077, 17.146], [9.97, 5.684, 18.82], [1.449, 2.872, 17.133], [5.134, 0.677, 17.008], [1.609, 8.169, 17.123], [8.438, 4.519, 20.689], [8.44, 3.263, 22.272], [10.229, 8.448, 18.721], [10.19, 2.116, 22.696], [3.188, 7.363, 22.695], [4.94, 1.792, 20.882], [10.19, 7.367, 22.696], [1.526, 5.694, 17.17], [9.962, 10.068, 14.603], [10.497, 7.313, 15.183], [8.438, 9.768, 20.684], [4.514, 5.154, 13.604], [8.707, 2.89, 17.07], [4.258, 3.238, 16.318], [4.883, 8.228, 16.99], [8.439, 7.043, 20.881], [3.209, 5.659, 19.085], [6.725, 5.576, 18.995], [3.148, 1.717, 17.16], [6.501, 2.967, 18.168], [6.716, 0.358, 18.978], [10.335, 1.674, 17.412], [6.689, 0.678, 21.172], [10.224, 3.147, 18.924], [2.276, 9.206, 14.844], [10.189, 9.807, 22.638], [1.44, 8.514, 22.268], [4.939, 9.765, 20.687], [1.441, 1.795, 20.881], [8.393, 9.401, 18.569], [1.488, 4.274, 18.58], [4.94, 4.516, 20.686], [6.69, 2.114, 22.698], [6.69, 9.805, 22.643], [4.94, 8.511, 22.27], [1.418, 0.34, 16.941], [8.439, 1.795, 20.88], [3.189, 0.678, 21.172], [3.233, 7.003, 17.532], [1.439, 7.044, 20.88], [4.999, 9.611, 18.546], [10.188, 5.929, 21.172], [4.94, 3.263, 22.27], [10.289, 0.432, 19.031], [8.318, 9.861, 13.92], [8.278, 10.106, 12.011], [6.849, 1.481, 16.841], [0.078, 1.891, 15.144], [4.856, 5.709, 17.108], [1.39, 0.063, 12.605], [9.304, 5.122, 10.85], [5.813, 6.404, 13.29], [1.477, 0.183, 14.546], [8.414, 7.894, 17.054], [7.89, 5.199, 16.762], [3.226, 0.436, 18.891], [2.898, 1.45, 15.019]]}, "structure_after_r2SCAN": {"cell_angstrom": [10.5, 10.5, 28.0], "elements": "O O Si O O O O O O Si Si Si Si O O Si O Si O O O Si Si O O Si O O Si O O O O Si O Si Si O O Si O O O O O O O O Si O O O Si O O O O Si Si Si Si O Si Si O O O O O Si O O Hf O O Hf O Hf Hf O O O Hf Hf O O Hf O Hf O Hf O O O Hf O Hf O O O O O Hf O O O O O O O O O O O O O O O O Hf O O Hf Hf O O O Hf O O Hf Hf O O O Hf O O Hf Hf O Hf Hf Hf O Nb O Nb O O O O Nb Nb O O O O", "tags": "11001001010010001110111011101010100111100110100101100101011000010011101021212121212121112222221211111221222211121111211111121122221122221221212211111111111111", "positions_angstrom": [[1.303, 2.399, 10.344], [4.51, 8.58, 9.93], [0.344, 5.976, 6.228], [9.718, 9.804, 5.417], [5.002, 2.003, 10.287], [4.152, 6.838, 7.915], [7.251, 0.693, 5.301], [9.846, 4.21, 14.921], [0.529, 8.757, 7.536], [4.566, 1.62, 11.813], [0.458, 9.596, 8.908], [3.5, 6.407, 6.488], [1.54, 9.065, 11.719], [6.832, 5.11, 6.778], [0.654, 3.058, 7.96], [5.507, 4.121, 6.647], [7.082, 10.086, 9.792], [8.274, 9.274, 10.567], [5.454, 8.035, 12.384], [6.113, 8.684, 7.921], [3.375, 4.005, 9.949], [4.202, 2.85, 9.152], [8.081, 6.037, 10.59], [4.323, 5.068, 6.031], [7.328, 0.134, 14.937], [2.289, 3.485, 11.03], [2.945, 8.32, 11.977], [5.189, 3.599, 8.155], [1.443, 1.964, 8.801], [5.562, 2.706, 5.775], [8.097, 7.662, 10.771], [8.28, 10.356, 7.504], [1.47, 4.8, 11.46], [6.818, 10.139, 8.188], [4.544, 0.043, 5.385], [10.403, 4.727, 11.904], [10.137, 7.31, 13.545], [4.449, -0.004, 11.821], [9.561, 9.369, 9.642], [5.759, 1.071, 5.938], [3.595, 9.379, 7.535], [1.509, 9.215, 10.086], [7.658, 5.713, 9.064], [9.48, 6.137, 7.158], [8.613, 7.954, 13.719], [8.721, 3.647, 7.508], [3.735, 7.748, 5.526], [3.041, 1.922, 8.431], [0.486, 8.895, 5.901], [9.961, 5.847, 12.944], [7.062, 5.582, 11.794], [1.92, 6.02, 6.706], [4.563, 8.34, 8.339], [8.802, 0.36, 16.954], [1.916, 9.595, 5.457], [10.34, 3.278, 12.654], [0.292, 7.362, 5.332], [4.371, 8.897, 11.51], [8.479, 3.813, 15.639], [8.717, 0.44, 6.033], [3.476, 9.358, 5.907], [0.119, 4.393, 5.75], [10.071, 3.192, 6.744], [0.475, 3.256, 14.191], [9.642, 1.796, 6.031], [0.574, 0.648, 8.532], [3.141, 2.547, 12.095], [1.978, 3.825, 14.193], [0.355, 8.163, 12.348], [8.234, 5.179, 7.645], [5.317, 2.216, 13.085], [5.866, 0.78, 7.534], [7.026, 5.868, 20.924], [7.278, 2.831, 15.207], [5.277, 6.982, 20.633], [6.885, 6.88, 16.968], [7.024, 4.496, 22.396], [5.238, 4.199, 18.238], [1.778, 3.205, 22.024], [6.962, 8.282, 18.547], [3.527, 4.496, 22.395], [6.651, 6.625, 14.796], [8.777, 8.455, 22.02], [3.942, 3.264, 14.209], [1.779, 9.71, 20.438], [3.596, 8.34, 18.734], [8.771, 4.229, 18.418], [3.605, 3.054, 18.542], [3.525, 5.868, 20.922], [3.526, 9.746, 22.396], [10.527, 0.622, 20.92], [10.526, 4.498, 22.397], [3.527, 2.055, 22.451], [7.027, 7.305, 22.449], [1.82, 9.488, 18.348], [1.778, 4.46, 20.441], [10.736, 6.994, 16.939], [10.298, 5.612, 18.573], [1.767, 2.798, 16.915], [5.42, 0.624, 16.816], [1.922, 8.106, 16.883], [8.775, 4.46, 20.442], [8.777, 3.204, 22.024], [10.563, 8.367, 18.509], [10.527, 2.057, 22.448], [3.526, 7.304, 22.447], [5.277, 1.733, 20.634], [10.527, 7.308, 22.448], [1.86, 5.621, 16.929], [10.248, 9.966, 14.55], [10.794, 7.179, 14.972], [8.775, 9.71, 20.436], [4.645, 5.129, 13.482], [8.993, 2.817, 16.858], [4.538, 3.206, 16.128], [5.208, 8.177, 16.755], [8.776, 6.984, 20.633], [3.527, 5.597, 18.84], [7.054, 5.534, 18.769], [3.465, 1.658, 16.955], [6.811, 2.924, 17.977], [7.051, 0.311, 18.71], [10.641, 1.625, 17.188], [7.026, 0.619, 20.924], [10.536, 3.084, 18.692], [2.641, 9.137, 14.623], [10.526, 9.748, 22.39], [1.778, 8.455, 22.02], [5.276, 9.706, 20.439], [1.778, 1.736, 20.634], [8.734, 9.317, 18.34], [1.81, 4.206, 18.342], [5.278, 4.458, 20.439], [7.027, 2.055, 22.45], [7.027, 9.746, 22.395], [5.277, 8.452, 22.023], [1.719, 0.265, 16.7], [8.776, 1.736, 20.633], [3.526, 0.619, 20.925], [3.556, 6.943, 17.288], [1.776, 6.985, 20.632], [5.31, 9.539, 18.305], [10.526, 5.87, 20.925], [5.278, 3.204, 22.022], [10.632, 0.362, 18.794], [8.585, 9.828, 13.868], [8.403, 10.075, 11.982], [7.164, 1.381, 16.673], [0.328, 1.834, 14.942], [5.179, 5.658, 16.895], [1.516, -0.003, 12.5], [9.421, 5.085, 10.667], [5.955, 6.356, 13.165], [1.759, 0.087, 14.435], [8.744, 7.82, 16.846], [8.161, 5.125, 16.548], [3.529, 0.366, 18.662], [3.174, 1.391, 14.832]]}, "run_times": ["melt and quench of 2 cells with the learned potential PET-MAD, 64 runs (158 atoms): 1,985 to 5,702 s each on 4 vCPUs (AMD EPYC, Intel Xeon).", "r²SCAN relaxation, 128 runs (158 atoms): 85 to 743 s each on 16 vCPUs (AMD EPYC, Intel Xeon).", "HSE06 single point, 4 runs (158 atoms): 402 to 542 s each on 16 vCPUs (AMD EPYC)."]}